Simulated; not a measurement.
{"title": "Al(CH₃)₃(g) → Al(CH₃)₂* + CH₃*, at the two atoms of one dimer (bare Si and bare Si) on otherwise H-covered Si(001)-2×1", "sort": "dissociative adsorption", "process": "epitaxy on Si from the vapour, or its doping, pretreatment or contamination", "equation": "Al(CH₃)₃(g) → Al(CH₃)₂* + CH₃*", "surface": "H-covered Si(001)-2×1: rows of dimers, eight to a cell. Each dangling bond bears H, except at the reacting site. The site is the two atoms of one dimer (Si and Si), which are bare. What it costs to uncover a site isn't counted. In the equation, * marks a group on the surface.", "molecules": ["trimethylaluminium"], "series": [{"series": "dissociative adsorption, as the reaction changes (crystal: Si; face: (001)-2×1; cover of the other sites: H; at the two atoms of one dimer (bare Si and bare Si))", "what_changes": "the reaction", "here": "Al(CH₃)₃(g) → Al(CH₃)₂* + CH₃*"}, {"series": "dissociative adsorption, as the crystal changes (reaction: Al(CH₃)₃(g) → Al(CH₃)₂* + CH₃*; face: (001)-2×1; cover of the other sites: H; site: the two atoms of one dimer)", "what_changes": "the crystal", "here": "Si, at the two atoms of one dimer (bare Si and bare Si)"}, {"series": "dissociative adsorption, as the face changes (reaction: Al(CH₃)₃(g) → Al(CH₃)₂* + CH₃*; crystal: Si; cover of the other sites: H)", "what_changes": "the face", "here": "(001)-2×1, at the two atoms of one dimer (bare Si and bare Si)"}, {"series": "dissociative adsorption, as the cover of the other sites changes (reaction: Al(CH₃)₃(g) → Al(CH₃)₂* + CH₃*; crystal: Si; face: (001)-2×1; at the two atoms of one dimer (bare Si and bare Si))", "what_changes": "the cover of the other sites", "here": "H"}, {"series": "dissociative adsorption, as the site changes (reaction: Al(CH₃)₃(g) → Al(CH₃)₂* + CH₃*; crystal: Si; face: (001)-2×1; cover of the other sites: H)", "what_changes": "the site", "here": "at the two atoms of one dimer (bare Si and bare Si)"}], "method": {"slab": "The slab has 7 atomic layers, and was built at the bulk's r²SCAN+rVV10 lattice constants. Its lowest two layers are held, as is the underside's ending of H. The top's reconstruction and cover were chosen, and weren't tested against others. For this record DFT relaxed all but the 64 held atoms of the slab's 158 (Si₁₁₂H₄₆), in a periodic cell of 15.37 by 15.37 Å at 90° (2.36 nm²) that is 27.5 Å high. Any DFT that went into making the slab beforehand, as for its lattice constants, was done in our DFT code, another plane-wave PAW code.", "dft": "Plane-wave PAW DFT in VASP 6.6.1, with a cutoff of 500 eV, the single k-point (0.25, 0.25), Gaussian smearing of 0.02 eV and a dipole correction. Each gas is one molecule in a box, at the same cutoff. The PAW datasets are VASP's Al, C_GW_new, H_GW and Si, whose projectors are applied in real space on slabs. Structures were converged on r²SCAN+rVV10's own forces, to 0.03 eV/Å unless a doubt says otherwise, by our optimiser, in which a learned potential only chooses the next point. Each energy is then a single point from a fresh start, with its total moment held at a whole number. Where a closed shell on a slab had orbitals that polarise easily, or a narrow gap, a start with opposed moments was tried too, and a triplet if that won, if the gap was narrow or, in r²SCAN+rVV10, if one atom had filled and empty levels close together. A molecule with a small gap was tried at other total moments. Other methods began from r²SCAN+rVV10's moments, and on a slab kept an open shell's total. The lowest state is given, and that search can miss a lower one. The values in HSE06-D3(BJ), rev-vdW-DF2 and RPBE are such single points on r²SCAN+rVV10's structures, and not those methods' own minima or saddles. RPBE has no dispersion term, so can put a state that dispersion binds, as it does a large adsorbed molecule, far too high. Short launches in RPBE start each run, seed its spins, and print the charges of r²SCAN+rVV10's orbitals, which they then hold still. Their energies and forces, of which VASP can warn, aren't used.", "search": "Paths were searched with the potential PET-MAD (PET-MAD-S 1.6, learned from r²SCAN without spin), with D3(BJ) added. From 2 choices of reacting atoms it relaxed 99 poses with the bonds half made, tried to climb from 5 of them to saddles, and drove the bonds from 10 other starts, and found 10 paths, repeats included. One of the lowest paths was then tried in DFT. A lower path, or another reaction altogether, may exist. Any barrier between the gas and the path's start wasn't searched for in DFT.", "clusters": "A value “on a cluster” is the slab's in HSE06-D3(BJ), plus the named method's less HSE06-D3(BJ)'s on C3H21AlSi9, which is cut from each structure around the reacting atoms, with H on its 12 cut bonds. A gas is its own cluster. Those runs are PySCF's, all-electron and scalar-relativistic (X2C), with density fitting and no counterpoise correction. The functionals are in x2c-TZVPPall with added diffuse functions, and the VV10 and rVV10 terms are evaluated on densities that were converged without them. Whatever the cluster leaves out, such as most of a molecule's binding by dispersion, stays the hybrid's. As a test of the cut, the change from r²SCAN+rVV10 to HSE06-D3(BJ) in the reaction energy differs by 0.02 eV between cluster and slab, or 1% of that value. In six other cases, ωB97M-V's values on a cluster lay a mean 0.07 eV (6%) from its values on the whole slab in our DFT code, mostly binding more, and 0.19 eV (25%) for one adsorption.", "zero_point_terms": "They are harmonic, from the vibrations of 19 atoms at and around the reacting bonds, with all the others held. Each is for r²SCAN+rVV10's own states, and needn't suit a method whose value is between others. DFT's are from central differences of 0.03 Å, which soften the turning of an X–H, so that a free H₂'s or HF's reads up to about 200i cm⁻¹. "}, "known_errors": ["This sort of step missed our check against measurements. Against 3 measured activation energies of hydrides' and HCl's sticking on Si(001) and Ge(001), with zero-point terms added and the lowest of our mechanisms for each, r²SCAN+rVV10 was off by 0.33 eV on average (98% of their mean size), and too low in each. On the same structures the error was 0.26 eV (77%) in HSE06-D3(BJ), 0.21 eV (62%) in rev-vdW-DF2, 0.19 eV (57%) in RPBE. An apparent activation energy of sticking is only a rough measure of the saddle's energy from the gas. These checks, and any counts of repeated searches, are from calculations in our DFT code, another code. On our DFT code's structures for 81 cases, VASP's barriers and energies differed from that code's by a mean 0.016 eV in r²SCAN+rVV10 (1.4% of their mean size), by 0.009 eV or less in HSE06-D3(BJ) and RPBE (under 1%), and by 0.031 eV in rev-vdW-DF2 (3%). In the 38 quickest of 64 cases that were repeated whole, r²SCAN+rVV10's values differed by a median 0.013 eV (1%). But three of those searches ended with another path or site, and had values up to fourfold, or 1.5 eV, apart.", "In 94 random steps of this kind, a second search with two to four times the tries found a path more than 0.1 eV lower, or one with no barrier, in 6, where barriers averaged 1.0 eV. Six slower ones hadn't ended, and neither search can find a mechanism that wasn't among its routes.", "In our DFT code, a finer k-mesh moved barriers and reaction energies by under 0.01 eV on average (under 1%), and by 0.17 eV at most.", "Energies are electronic ones, extrapolated to no smearing, with no zero-point, thermal or entropy terms and no spin–orbit coupling. They hold for this slab and coverage, and the slab's size wasn't varied for this case."], "reacting_bonds": {"site_and_mechanism": "Al(CH₃)₂ goes to a surface Si atom and CH₃ to the other", "bonds_to_form": ["Al159–Si11", "C160–Si12"], "bonds_to_break": ["Al159–C160"]}, "outcome": "No barrier was found along this path. DFT followed it downhill to the reacted state. It starts 0.34 eV below the reactants apart, with the gas's nearest atom 3.0 Å from one of the surface's. The gas can also stay whole, as the adsorbed complex, and the barrier from that is unknown.", "values": [{"quantity": "barrier from the path's start to its end", "definition": "No saddle was found, in r²SCAN+rVV10. The other methods didn't test that.", "eV": {"r²SCAN+rVV10": 0.0}}, {"quantity": "adsorption energy", "definition": "The energy of the adsorbed complex less that of the reactants apart. It's negative where the gas binds, before it reacts. Only places near the reacting sites were searched.", "eV": {"r²SCAN+rVV10": -0.87, "HSE06-D3(BJ)": -0.94, "rev-vdW-DF2": -0.84, "RPBE": -0.1, "ωB97M-V on a cluster": -0.84}, "agreement": "The slab's 3 methods with dispersion agree on the sign, and span 0.10 eV, or 11% of r²SCAN+rVV10's value. RPBE, without dispersion, has the same sign as r²SCAN+rVV10.", "zero_point_term_to_add_eV": {"r²SCAN+rVV10": 0.02}}, {"quantity": "reaction energy", "definition": "The energy of the path's end less that of the reactants apart. It's negative where the step releases energy. The product is the minimum in which this path ends, and may not be the lowest.", "eV": {"r²SCAN+rVV10": -2.73, "HSE06-D3(BJ)": -2.86, "rev-vdW-DF2": -2.56, "RPBE": -1.87, "ωB97M-V on a cluster": -2.75}, "agreement": "The slab's 3 methods with dispersion agree on the sign, and span 0.30 eV, or 11% of r²SCAN+rVV10's value. RPBE, without dispersion, has the same sign as r²SCAN+rVV10.", "zero_point_term_to_add_eV": {"r²SCAN+rVV10": 0.08}}], "notes": ["HSE06-D3(BJ)'s exact exchange is on VASP's coarser grid (PRECFOCK = Fast). "], "states": {"about": "All of these are r²SCAN+rVV10's, unless a key names another method. An atom's number is its place in the cell, and a bonded neighbour is any atom within about 1.3 times the sum of the covalent radii, which at a saddle can be a mere contact. Energies count from the surface before the step, with any arriving gas far away. A slab's gap and edges are those of the whole thin slab at its k-points, surface states and underside included, so they aren't the material's own. Those points omit Γ, so they can overstate even the slab's gap, and serve only to compare states. Where a molecule has no bound empty level, its LUMO is a state of its box. The dipole is the whole cell's, and is positive where its positive end is on top. Bader's charges are left out where their basins were doubtful, and on a slab with covalent bonds between like atoms, where their signs can mislead. Hirshfeld's are on another scale, and are usually several times smaller. ", "in_order": [{"state": "the surface before the step", "is": "a minimum", "bonded_neighbours_Å": {"Si11": "Si12 2.30, Si23 2.38, Si27 2.38", "Si12": "Si11 2.30, Si28 2.33, Si24 2.33"}, "hirshfeld_charges_e": {"Si11": -0.09, "Si12": 0.09}, "gap_eV": {"r²SCAN+rVV10": 1.17, "HSE06-D3(BJ)": 1.56}, "band_edges_from_the_vacuum_eV": {"r²SCAN+rVV10": {"highest_filled": -5.15, "lowest_empty": -3.98}, "HSE06-D3(BJ)": {"highest_filled": -5.34, "lowest_empty": -3.78}}, "dipole_e_Å": 0.15}, {"state": "the arriving gas", "is": "a molecule of AlC₃H₉", "lengths_Å": {"Al159–C160": 1.95}, "bonded_neighbours_Å": {"Al159": "C168 1.95, C160 1.95, C164 1.95", "C160": "H162 1.09, H163 1.09, H161 1.10, Al159 1.95"}, "hirshfeld_charges_e": {"Al159": 0.58, "C160": -0.28}, "homo_lumo_gap_eV": {"r²SCAN+rVV10": 5.74, "HSE06-D3(BJ)": 6.4}}, {"state": "the adsorbed complex", "is": "a minimum off the path, the lowest that was found with the gas whole, which may lie at another site", "energy_eV": -0.87, "lengths_Å": {"Al159–C160": 1.99, "Al159–Si12": 2.64, "C168–Si12": 3.53}, "bonded_neighbours_Å": {"Si12": "Si11 2.33, Si24 2.37, Si28 2.37, Al159 2.64", "Al159": "C164 1.98, C168 1.98, C160 1.99, Si12 2.64", "C160": "H161 1.10, H162 1.10, H163 1.10, Al159 1.99", "C168": "H169 1.10, H171 1.10, H170 1.10, Al159 1.98"}, "hirshfeld_charges_e": {"Si12": -0.01, "Al159": 0.36, "C160": -0.28, "C168": -0.28}, "gap_eV": {"r²SCAN+rVV10": 1.11, "HSE06-D3(BJ)": 1.55}, "dipole_e_Å": -0.3, "other_bonds_since_the_reactants": "Si12–Al159 formed"}, {"state": "the path's start", "is": "no minimum, but the point from which DFT's free relaxation began, as the potential's search placed it", "energy_eV": -0.34, "lengths_Å": {"Al159–Si11": 4.03, "C160–Si12": 4.2, "Al159–C160": 1.96}}, {"state": "the path's end", "is": "a minimum", "energy_eV": -2.73, "lengths_Å": {"Al159–Si11": 2.45, "C160–Si12": 1.89, "Al159–C160": 4.17}, "bonded_neighbours_Å": {"Si11": "Si23 2.36, Si27 2.37, Si12 2.42, Al159 2.45", "Si12": "C160 1.89, Si28 2.36, Si24 2.36, Si11 2.42", "Al159": "C164 1.95, C168 1.95, Si11 2.45", "C160": "H163 1.09, H161 1.09, H162 1.09, Si12 1.89"}, "hirshfeld_charges_e": {"Si11": -0.06, "Si12": 0.12, "Al159": 0.46, "C160": -0.2}, "gap_eV": {"r²SCAN+rVV10": 1.97, "HSE06-D3(BJ)": 2.4}, "dipole_e_Å": 0.47}]}, "structures": {"about": "Positions in Å of the reacting groups and the atoms that hold them, with the vacuum along +z. The slab is periodic in its plane, so two bonded atoms may be printed a cell apart. The minima and saddles are r²SCAN+rVV10's.", "the path's start": "Si11 8.29 7.69 15.22; Si12 10.49 7.69 14.55; Si23 7.81 5.81 13.82; Si24 11.44 5.71 13.77; Si27 7.81 9.56 13.82; Si28 11.44 9.66 13.76; Al159 9.74 7.59 18.98; C160 11.66 7.65 18.58; H161 12.18 7.66 19.56; H162 12.05 6.78 18.04; H163 11.99 8.55 18.06; C164 8.86 5.86 19.18; H165 8.87 5.57 20.24; H166 7.80 5.87 18.88; H167 9.35 5.05 18.63; C168 8.88 9.24 19.58; H169 8.71 9.94 18.76; H170 7.92 9.07 20.07; H171 9.53 9.77 20.30", "the path's end": "Si11 8.39 7.68 15.03; Si12 10.81 7.69 15.02; Si23 7.80 5.78 13.75; Si24 11.41 5.78 13.77; Si27 7.80 9.59 13.76; Si28 11.41 9.60 13.76; Al159 7.39 7.70 17.27; C160 11.53 7.70 16.77; H161 11.23 6.80 17.31; H162 12.62 7.73 16.73; H163 11.18 8.58 17.32; C164 6.10 6.31 17.72; H165 5.30 6.67 18.37; H166 5.64 5.84 16.85; H167 6.61 5.50 18.27; C168 7.90 9.07 18.56; H169 8.73 9.71 18.22; H170 7.05 9.73 18.77; H171 8.19 8.62 19.52"}, "run_times": ["relaxations with the learned potential PET-MAD and D3(BJ) (158 atoms): 69 s on 8 vCPUs (AMD EPYC).", "search for the step's paths with the learned potential PET-MAD and D3(BJ) (171 atoms): 2,035 s on 16 vCPUs (AMD EPYC).", "single points of a molecule or a capped cluster in HSE06-D3(BJ), ωB97M-V, r²SCAN+rVV10, in a triple-zeta basis, in PySCF, 2 runs (13 to 21 atoms): 75 to 269 s each on 8 vCPUs (AMD EPYC).", "single points of a molecule or a capped cluster in HSE06-D3(BJ), ωB97M-V, r²SCAN+rVV10, in a triple-zeta basis, in PySCF, 2 runs (34 atoms): 344 to 380 s each on 16 vCPUs (AMD EPYC)."]}